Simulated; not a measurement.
{"material": "amorphous Sn₀.₉Al₀.₁O₁.₉₅ on GaN", "family": "amorphous insulators on GaN and silicon carbide", "design": {"channel": "GaN", "host": "Sn", "guest": "Al", "share": 0.1, "nitrogen": 0}, "what": "one cell of amorphous Sn₀.₉Al₀.₁O₁.₉₅", "formula": "Al4Sn34O74", "method": "Quenched from the melt with the learned potential PET-MAD, which also gave the vibrations, and relaxed with its cell in r²SCAN (our DFT code). The gap with vibrations is from one snapshot, so its difference from the gap at rest is noisy. A gap is at Γ. It passes over one filled level for every 20 anions, and up to as many empty ones that are spread over fewer than ten atoms. The optical permittivity is from r²SCAN in VASP.", "check_against_measurements": {"summary": "Barriers for holes were compared with 18 photoemission values from three groups, mostly of simple oxides on GaN. A change of insulator within one group's values was 0.63 eV off, against 1.03 eV for predicting no change, but among the metal oxides alone it was hardly better than predicting no change. Barriers for electrons failed the same check (1.6 eV off, no better than no change), and oxynitrides, the interface's own dipole and the other properties are unchecked.", "properties": {"barrier for holes": {"bar": "missed, with an error in a change of 0.63 eV, where 0.5 was allowed and predicting no change gives 1.03", "least_change_taken_as_resolved": "0.65 eV"}}, "failed": {"barrier for electrons": "an error in a change of 1.63 eV, against a bar of 0.50 and 1.60 for predicting no change"}}, "known_limit": "Against 12 measured cases on GaN and SiC, ten of this method's conduction edges were within about 0.8 eV, as often high as low. MgO's was about 3 eV too low, and that of an oxide of Al and Ti 1.5 eV too high. So a change in the barrier for electrons between insulators was no better than predicting none.", "caveats": ["By our own rule, a cell is partly crystallised if its cations' strongest Bragg peak is over half a perfect crystal's. Glassy ones have 0.15 to 0.4 of it, and some lie between.", "The hybrid's gaps of these glasses can miss those of real films by about 2 eV either way. Silica's is 9.9 eV against a measured 8.9 (Afanas'ev and Stesmans, 2000), and MgO's barriers on GaN are 2.3 eV for holes and 0.1 for electrons, against a measured 1.2 and 2.8 (Supardan and colleagues, 2019)."], "quench_ps": 15.0, "partly_crystallised": false, "density_g_cm3": 6.069, "optical_permittivity_zz": 4.113, "gap_ev": {"r2scan": 1.543, "hse06": 2.556, "dielectric_dependent_pbe0": 3.223, "dielectric_dependent_pbe0_with_vibrations": 3.001}, "cations": {"Al": {"anions_around": 4.75, "median_bond_angstrom": 1.834}, "Sn": {"anions_around": 5.618, "median_bond_angstrom": 2.065}}, "largest_force_left_ev_angstrom": 0.046, "structure_from_learned_potential": {"lattice_angstrom": [[11.344, 0.0, 0.0], [0.0, 11.344, 0.0], [0.0, 0.0, 11.344]], "sites_fractional": [["Sn", 0.7608, 0.1161, 0.2427], ["Al", 0.1988, 0.7911, 0.6712], ["O", 0.836, 0.6484, 0.562], ["Sn", 0.5032, 0.5221, 0.346], ["O", 0.0328, 0.4833, 0.6296], ["O", 0.8245, 0.83, 0.9766], ["O", 0.9625, 0.214, 0.5645], ["Sn", 0.6499, 0.3924, 0.1271], ["Sn", 0.8901, 0.94, 0.8445], ["O", 0.0789, 0.3457, 0.3516], ["Sn", 0.9274, 0.368, 0.2509], ["O", 0.3061, 0.736, 0.5679], ["O", 0.8073, 0.504, 0.7232], ["O", 0.6514, 0.8571, 0.5261], ["O", 0.1579, 0.6054, 0.3563], ["O", 0.2505, 0.5041, 0.0195], ["O", 0.3631, 0.3436, 0.6918], ["O", 0.3072, 0.7026, 0.2123], ["O", 0.2298, 0.4197, 0.5328], ["Sn", 0.8164, 0.6269, 0.3044], ["O", 0.0664, 0.7244, 0.6403], ["O", 0.6848, 0.0034, 0.1191], ["O", 0.688, 0.0923, 0.6141], ["Sn", 0.3539, 0.0451, 0.6209], ["O", 0.0945, 0.1712, 0.9576], ["Sn", 0.9427, 0.6267, 0.7112], ["O", 0.4614, 0.872, 0.2354], ["O", 0.4912, 0.3818, 0.042], ["O", 0.9811, 0.0492, 0.738], ["O", 0.7427, 0.2443, 0.1212], ["O", 0.5495, 0.3556, 0.2697], ["Sn", 0.3937, 0.3179, 0.1874], ["Sn", 0.0751, 0.0802, 0.5811], ["Sn", 0.1903, 0.396, 0.7072], ["O", 0.2504, 0.7599, 0.8152], ["O", 0.0406, 0.475, 0.1457], ["Sn", 0.6274, 0.1061, 0.7775], ["Sn", 0.0058, 0.0727, 0.0758], ["O", 0.9596, 0.9406, 0.5131], ["Al", 0.2792, 0.624, 0.9066], ["Sn", 0.9727, 0.2085, 0.8322], ["O", 0.0607, 0.81, 0.2168], ["O", 0.785, 0.4705, 0.2133], ["O", 0.861, 0.8124, 0.7221], ["O", 0.0304, 0.9194, 0.9686], ["O", 0.4007, 0.5489, 0.8351], ["Sn", 0.4892, 0.7648, 0.568], ["O", 0.8618, 0.6681, 0.1332], ["O", 0.5577, 0.5812, 0.1883], ["Sn", 0.4484, 0.3708, 0.8585], ["Sn", 0.1561, 0.199, 0.2776], ["O", 0.4168, 0.1515, 0.109], ["O", 0.8182, 0.2595, 0.3459], ["O", 0.3117, 0.2744, 0.8977], ["Sn", 0.4744, 0.7283, 0.1361], ["Sn", 0.2627, 0.1471, 0.0055], ["O", 0.1767, 0.8754, 0.4139], ["Sn", 0.8273, 0.8261, 0.5444], ["Sn", 0.2763, 0.7419, 0.3857], ["O", 0.2796, 0.9926, 0.9291], ["Sn", 0.0538, 0.4985, 0.9671], ["O", 0.1167, 0.6634, 0.0302], ["O", 0.4405, 0.9311, 0.5099], ["O", 0.4775, 0.7756, 0.7479], ["O", 0.517, 0.9371, 0.9873], ["O", 0.7062, 0.3458, 0.5664], ["O", 0.9421, 0.3746, 0.9], ["O", 0.929, 0.6243, 0.8974], ["O", 0.5732, 0.6196, 0.6252], ["O", 0.881, 0.0944, 0.9492], ["Sn", 0.7061, 0.5175, 0.572], ["Sn", 0.3688, 0.3022, 0.5099], ["O", 0.5889, 0.4561, 0.7821], ["O", 0.451, 0.689, 0.4038], ["O", 0.6393, 0.7629, 0.0737], ["O", 0.9081, 0.0052, 0.2142], ["O", 0.3239, 0.2393, 0.3438], ["Sn", 0.7424, 0.3804, 0.8326], ["O", 0.5766, 0.0934, 0.3032], ["Sn", 0.5914, 0.0268, 0.4696], ["Al", 0.6746, 0.9007, 0.9974], ["O", 0.6574, 0.6789, 0.852], ["Sn", 0.0821, 0.4847, 0.4613], ["O", 0.3842, 0.7264, 0.9861], ["Sn", 0.99, 0.7785, 0.065], ["O", 0.341, 0.4725, 0.2637], ["O", 0.4823, 0.4329, 0.4909], ["O", 0.9954, 0.2218, 0.1806], ["O", 0.7641, 0.055, 0.4167], ["Sn", 0.5103, 0.0147, 0.1549], ["O", 0.5909, 0.2493, 0.865], ["O", 0.4745, 0.157, 0.5416], ["Sn", 0.8004, 0.2088, 0.5189], ["O", 0.241, 0.1631, 0.5607], ["O", 0.7069, 0.9712, 0.8528], ["O", 0.1575, 0.5289, 0.8213], ["O", 0.2036, 0.9524, 0.6531], ["Sn", 0.2044, 0.5604, 0.1801], ["O", 0.728, 0.4713, 0.9861], ["O", 0.4634, 0.0242, 0.7578], ["Al", 0.5368, 0.6165, 0.7824], ["O", 0.0821, 0.0852, 0.393], ["O", 0.8015, 0.2284, 0.77], ["Sn", 0.3898, 0.8729, 0.8745], ["O", 0.8594, 0.7874, 0.3684], ["O", 0.9261, 0.5087, 0.3789], ["O", 0.1094, 0.2477, 0.7312], ["Sn", 0.019, 0.9202, 0.3425], ["O", 0.2303, 0.2847, 0.1337], ["O", 0.1685, 0.0615, 0.1557], ["Sn", 0.757, 0.6519, 0.9844], ["O", 0.6743, 0.5748, 0.4031]]}, "structure_after_r2scan": {"lattice_angstrom": [[11.307, -0.116, 0.029], [-0.116, 11.312, -0.106], [0.029, -0.106, 11.399]], "sites_fractional": [["Sn", 0.7632, 0.1139, 0.2436], ["Al", 0.1986, 0.7914, 0.6735], ["O", 0.8318, 0.6462, 0.5638], ["Sn", 0.5043, 0.5253, 0.3457], ["O", 0.0329, 0.4844, 0.6286], ["O", 0.8229, 0.8315, 0.9766], ["O", 0.9643, 0.2133, 0.5649], ["Sn", 0.6516, 0.3872, 0.1245], ["Sn", 0.8914, 0.9385, 0.8452], ["O", 0.0798, 0.3476, 0.3502], ["Sn", 0.929, 0.368, 0.2507], ["O", 0.3056, 0.7373, 0.5694], ["O", 0.8093, 0.4962, 0.7172], ["O", 0.651, 0.8567, 0.5259], ["O", 0.1606, 0.6059, 0.3587], ["O", 0.2499, 0.5067, 0.0198], ["O", 0.3608, 0.3483, 0.6923], ["O", 0.3059, 0.7045, 0.2135], ["O", 0.2301, 0.4201, 0.5309], ["Sn", 0.8163, 0.624, 0.3032], ["O", 0.0655, 0.7234, 0.6426], ["O", 0.6854, 0.9999, 0.1222], ["O", 0.6867, 0.0918, 0.6139], ["Sn", 0.3536, 0.0473, 0.623], ["O", 0.0954, 0.1704, 0.9582], ["Sn", 0.938, 0.627, 0.7108], ["O", 0.4635, 0.8735, 0.2359], ["O", 0.4915, 0.3826, 0.0425], ["O", 0.9808, 0.0499, 0.7389], ["O", 0.7395, 0.2387, 0.122], ["O", 0.5507, 0.359, 0.2682], ["Sn", 0.3943, 0.3187, 0.1888], ["Sn", 0.0741, 0.079, 0.5823], ["Sn", 0.188, 0.3997, 0.7033], ["O", 0.2524, 0.7596, 0.8146], ["O", 0.04, 0.476, 0.145], ["Sn", 0.6316, 0.1059, 0.7793], ["Sn", 0.006, 0.0713, 0.0757], ["O", 0.9592, 0.9397, 0.5136], ["Al", 0.28, 0.6259, 0.9075], ["Sn", 0.9726, 0.2084, 0.8365], ["O", 0.0586, 0.8078, 0.2164], ["O", 0.7874, 0.467, 0.2107], ["O", 0.8614, 0.8122, 0.7213], ["O", 0.0315, 0.9177, 0.9676], ["O", 0.4046, 0.5507, 0.8405], ["Sn", 0.4899, 0.7658, 0.571], ["O", 0.8565, 0.6702, 0.1323], ["O", 0.5613, 0.5888, 0.1916], ["Sn", 0.4479, 0.3721, 0.8581], ["Sn", 0.1556, 0.1991, 0.2784], ["O", 0.4169, 0.1514, 0.1127], ["O", 0.8216, 0.2585, 0.3463], ["O", 0.3166, 0.2675, 0.8966], ["Sn", 0.4724, 0.7281, 0.1365], ["Sn", 0.2634, 0.1465, 0.0066], ["O", 0.1776, 0.877, 0.4115], ["Sn", 0.8255, 0.8234, 0.5451], ["Sn", 0.2785, 0.745, 0.3878], ["O", 0.2794, 0.9923, 0.9282], ["Sn", 0.0523, 0.5014, 0.9665], ["O", 0.1154, 0.6652, 0.0285], ["O", 0.4402, 0.9309, 0.5128], ["O", 0.4821, 0.7762, 0.7507], ["O", 0.5176, 0.9435, 0.9869], ["O", 0.7045, 0.3404, 0.5627], ["O", 0.9402, 0.3744, 0.9038], ["O", 0.927, 0.6239, 0.8961], ["O", 0.5705, 0.6197, 0.6238], ["O", 0.8805, 0.0922, 0.9511], ["Sn", 0.6987, 0.5124, 0.5719], ["Sn", 0.3697, 0.3032, 0.5117], ["O", 0.5882, 0.4541, 0.7746], ["O", 0.4517, 0.6911, 0.4057], ["O", 0.6319, 0.7622, 0.0612], ["O", 0.9089, 0.0025, 0.2143], ["O", 0.3234, 0.2416, 0.3449], ["Sn", 0.7404, 0.3804, 0.8295], ["O", 0.5769, 0.0947, 0.3058], ["Sn", 0.5903, 0.027, 0.4699], ["Al", 0.6738, 0.9024, 0.9956], ["O", 0.6678, 0.6728, 0.8421], ["Sn", 0.0829, 0.4862, 0.4618], ["O", 0.3813, 0.7314, 0.9882], ["Sn", 0.9888, 0.7785, 0.0642], ["O", 0.3425, 0.4752, 0.2627], ["O", 0.4849, 0.4348, 0.4893], ["O", 0.9945, 0.2208, 0.1801], ["O", 0.764, 0.0527, 0.4156], ["Sn", 0.5107, 0.0167, 0.1563], ["O", 0.5911, 0.2511, 0.8647], ["O", 0.4739, 0.1589, 0.5412], ["Sn", 0.8029, 0.207, 0.5175], ["O", 0.2399, 0.1624, 0.5634], ["O", 0.707, 0.9696, 0.851], ["O", 0.1593, 0.5293, 0.8225], ["O", 0.2033, 0.9522, 0.655], ["Sn", 0.2048, 0.5586, 0.1816], ["O", 0.7246, 0.4705, 0.9841], ["O", 0.4643, 0.0252, 0.7574], ["Al", 0.5386, 0.6169, 0.7804], ["O", 0.0813, 0.0853, 0.3927], ["O", 0.8011, 0.2255, 0.7731], ["Sn", 0.3911, 0.8745, 0.8751], ["O", 0.8586, 0.785, 0.3696], ["O", 0.9281, 0.511, 0.3775], ["O", 0.1073, 0.2519, 0.7343], ["Sn", 0.0186, 0.9192, 0.3423], ["O", 0.2303, 0.2858, 0.1351], ["O", 0.1682, 0.0609, 0.1551], ["Sn", 0.7541, 0.6523, 0.9827], ["O", 0.6755, 0.5715, 0.4035]]}, "run_times": ["r²SCAN and HSE06 on the channel's crystal in our DFT code (4 atoms): 11 s on 16 vCPUs (Intel Xeon).", "melt, quench and vibrations of the glass with PET-MAD, 6 runs (112 atoms): 1,582 to 2,910 s each on 4 vCPUs (AMD EPYC, Intel Xeon).", "r²SCAN relaxation of the glass in our DFT code, 6 runs (112 atoms): 161 to 542 s each on 16 vCPUs (AMD EPYC).", "levels of the glass in our DFT code, once with HSE06 and twice with dielectric-dependent PBE0, 6 runs (112 atoms): 300 to 754 s each on 16 vCPUs (AMD EPYC, Intel Xeon).", "melt and quench of the insulator on the channel with PET-MAD, 10 runs (295 atoms): 721 to 1,666 s each on 16 vCPUs (AMD EPYC, Intel Xeon).", "r²SCAN relaxation of the stack in our DFT code, 10 runs (385 atoms): 382 to 827 s each on 16 vCPUs (AMD EPYC, Intel Xeon)."]}